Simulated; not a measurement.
{"formula": "Ba2CaIn2P4", "space_group": "C2/m", "property": "dielectric response", "method": {"name": "r²SCAN perturbation theory for the field, and r²SCAN+rVV10 finite displacements for the vibrations, at 0 K", "program": "dft", "known_error": "In our tests against measurements, in r²SCAN, electronic permittivities of main-group and closed-shell compounds were typically 4% too high (65 crystals), and static ones from 20 to 40 were 16% off (20, mostly measured at room temperature)."}, "notes": ["In our tests on crystals that have gaps under 1.5 eV and no Pb or Bi, the electronic permittivity was up to 40% off.", "The indices and the reflectance, at normal incidence, hold well below the gap and above the vibrations, and the polarisability is by Clausius and Mossotti's relation. A single permittivity is a mean over directions, and the single index and the reflectance follow from the mean electronic permittivity. The principal indices are listed lowest first, and the birefringence is their spread.", "Tensors have x along a and y in the plane of a and b, and a Born tensor is that of the atom at its site's listed position, with a row for each direction of the field. An element's sites are numbered in the structure's order.", "The listed frequencies are harmonic, at Γ and transverse, with each degenerate set given once. Stability away from Γ wasn't calculated."], "caution": "Some of these results are doubtful; see the notes after them.", "structure": {"cell": {"a": 16.009, "b": 4.176, "c": 7.614, "beta": 108.73}, "sites": [["Ba", "4i", 0.1219, 0, 0.5464], ["Ca", "2a", 0, 0, 0], ["In", "4i", 0.3339, 0, 0.0098], ["P", "4i", 0.2141, 0, 0.2025], ["P", "4i", 0.4807, 0, 0.254]], "relaxed_in": "r²SCAN+rVV10", "starting_structure": "a calculated one from the Alexandria database"}, "values": {"static_permittivity": 20.4, "electronic_permittivity": 9.15, "ionic_permittivity": 11.3, "refractive_index": 3.03, "principal_refractive_indices": [2.932, 3.057, 3.085], "birefringence": 0.153, "reflectance_below_the_gap": 0.253, "electronic_polarisability_Å3_per_formula_unit": 42.1, "static_permittivity_tensor": [[25.5, 0, 2.0], [0, 18.5, 0], [2.0, 0, 17.3]], "electronic_permittivity_tensor": [[9.07, 0, 0.46], [0, 9.34, 0], [0.46, 0, 9.04]], "born_charges_e": [{"site": "Ba", "mean": 2.85, "tensor": [[2.52, 0, 0.33], [0, 2.69, 0], [0.3, 0, 3.35]]}, {"site": "Ca", "mean": 2.22, "tensor": [[2.78, 0, -0.47], [0, 2.35, 0], [-0.69, 0, 1.54]]}, {"site": "In", "mean": 2.32, "tensor": [[2.7, 0, 0.33], [0, 2.74, 0], [0.69, 0, 1.51]]}, {"site": "P1", "mean": -3.16, "tensor": [[-3.31, 0, 0.08], [0, -3.52, 0], [-0.23, 0, -2.66]]}, {"site": "P2", "mean": -3.13, "tensor": [[-3.31, 0, -0.5], [0, -3.09, 0], [-0.41, 0, -2.98]]}], "infrared_active_frequencies_cm-1": [59, 70, 94, 133, 134, 158, 185, 224, 230, 250, 270, 317], "permittivity_that_each_adds": [0.45, 0.52, 2.42, 0.49, 2.04, 0.67, 1.68, 1.34, 0.09, 0.7, 0.4, 0.48], "other_optical_frequencies_cm-1": [54, 75, 84, 92, 96, 116, 183, 186, 227, 255, 272, 328], "highest_polar_longitudinal_frequency_cm-1": 349}, "ground_state": {"method": "r²SCAN+rVV10", "program": "dft", "energy_above_hull_meV_per_atom": 12, "magnetic_order": "none"}, "notes_on_the_results": {"notes": ["The least direct gap is only 0.78 eV in r²SCAN+rVV10, whose gaps are usually too narrow, so the electronic permittivity and the figures that grow with it may be too large. In our tests r²SCAN's ε∞ was 7% above measurement in GaAs, but 29% in Cu₂O, whose band edge has d states.", "Of the 11.3 that the ions add to the mean permittivity, 2.42 comes from the vibration at 94 cm⁻¹ (kinetic energy 40% Ba, 32% In and 21% P), 2.04 from that at 134 cm⁻¹ (35% Ba, 34% P and 29% Ca) and 1.68 from that at 185 cm⁻¹ (54% P, 25% Ca and 19% In). The lowest vibration that adds 0.1 or more is at 59 cm⁻¹ (41% In, 39% Ba and 15% Ca), and adds 0.45. The polar vibrations' mean frequency, weighted by what each adds and taken over inverse squares, is 121 cm⁻¹.", "The lowest optical vibration's kinetic energy is 100% Ba, and the highest one's 87% P and 13% In.", "The structure's symmetry forbids piezoelectricity.", "The remaining notes are on the crystal's structure and ground state.", "At its size, the gap in r²SCAN+rVV10 is typically 20 to 40% too narrow, by our tests, and can be under half the real one."]}, "run_times": {"this_property": ["r²SCAN+rVV10 finite-difference Γ-point phonons with their ground state (9 atoms, 160 k-points): 80 s on 16 vCPUs (AMD EPYC).", "r²SCAN DFPT permittivity and Born charges with their ground state (9 atoms, 160 k-points, further k-points of its own for the field's response): 2.5 min on 16 vCPUs (AMD EPYC).", "Together these used 62 vCPU-minutes."]}}